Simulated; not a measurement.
{"formula": "CrTiSe4", "space_group": "P2/m", "property": "one free layer's structure and bands, and the energy to peel it off the crystal", "method": {"name": "r²SCAN+rVV10", "program": "dft", "known_error": "Layers with moments or a Hubbard U are all but untested against measurement, and in our tests of r²SCAN+rVV10 on others its exfoliation energies lay within the wide scatter of measurements for three crystals and 35% under the one measurement for a fourth, and of gapless layers only graphene has been compared, whose work function it put 0.3 eV too low."}, "notes": ["The layer's values leave out spin–orbit coupling.", "The free layer keeps the order of spins that it has within the crystal, and no other was tried.", "r²SCAN can give a metal moments that the real one lacks, so the layer's may be false, and so may the bands that it has with them.", "The shortest contact between the crystal's layers is Se–Se.", "The layer was relaxed with about 14 Å of vacuum between its images, keeping its symmetry, and wasn't tested for distortions or unstable vibrations. Its cell is converged to about 0.3% by its stress, with any steps made between relaxations in fixed cells.", "The space group and the ground state are the bulk crystal's, as are the sizes of the errors in the later notes, though their warnings about the method hold for the layer too.", "The remaining notes are on the crystal's structure and ground state.", "Without a U, r²SCAN+rVV10 can turn an insulating sulfide or selenide with moments into a metal, as r²SCAN did GaV₄S₈ in our tests, though most such metals had no gap in HSE06 either.", "r²SCAN+rVV10 can give a metal moments that are too large, or that the real one lacks, and can choose the wrong order."], "values": {"exfoliation_energy_meV_per_Å2": 22.1, "exfoliation_energy_meV_per_atom": 78, "layer_band_gap_eV": 0.0, "layer_states_at_fermi_level_per_eV_per_atom": 0.32, "layer_work_function_eV": 5.93, "layer_magnetic_order": "ferromagnetic", "layer_net_moment_μB_per_formula_unit": 2.42, "layer_thickness_between_outermost_nuclei_Å": 3.11, "layer_strain_when_freed_percent": {"least": -1.6, "greatest": -1.1}, "layer_spacing_in_the_crystal_Å": 5.97, "shortest_contact_between_layers_Å": 3.57}, "structure": {"free_layer": {"layer_group_in_its_standard_setting": "p2/m11", "cell": {"a": 3.5, "b": 5.903, "gamma": 90.0}, "columns": ["element", "x", "y", "height_Å", "moment_within_its_sphere_μB"], "atoms": [["Cr", 0.0, 0.0, 0.0, 2.63], ["Ti", 0.5, 0.5, 0.0, 0.05], ["Se", 0.0, 0.3318, -1.556, -0.09], ["Se", 0.5, 0.8404, -1.525, -0.1], ["Se", 0.5, 0.1596, 1.525, -0.1], ["Se", 0.0, 0.6682, 1.556, -0.09]], "relaxed_in": "r²SCAN+rVV10"}, "bulk_crystal": {"cell": {"a": 5.997, "b": 3.54, "c": 5.967, "beta": 90.39}, "sites": [["Cr", "1a", 0, 0, 0], ["Ti", "1e", 0.5, 0.5, 0], ["Se", "2m", 0.3309, 0, 0.7446], ["Se", "2n", 0.1615, 0.5, 0.2491]], "relaxed_in": "r²SCAN+rVV10", "starting_structure": "a calculated one, made by putting other elements into a structure from the Materials Project or the Crystallography Open Database and relaxing it with the learned potential PET-OMat"}}, "ground_state": {"method": "r²SCAN+rVV10", "program": "dft", "energy_above_hull_meV_per_atom": 25, "magnetic_order": "ferromagnetic"}, "run_times": {"this_property": ["r²SCAN+rVV10 single point, 11 runs (6 atoms, spin-polarised): from 14 s (160 k-points, cell with vacuum) to 75 s (1,760 k-points) on 16 vCPUs (AMD EPYC), summing to 8.2 min.", "r²SCAN+rVV10 relaxation in a fixed cell, 4 runs (6 atoms, 160 k-points, spin-polarised, cell with vacuum, 4 steps): 21 to 27 s each on 16 vCPUs (AMD EPYC), summing to 95 s.", "r²SCAN+rVV10 single point with band energies (6 atoms, 160 k-points, bands at 201 k-points, spin-polarised, cell with vacuum): 25 s on 16 vCPUs (AMD EPYC).", "Together these used 2.7 vCPU-hours."]}}